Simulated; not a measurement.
{"film": "amorphous In–Zn oxide (In:Zn = 1:1)", "defect": "one added H", "series": "Added H atoms in amorphous In–Zn oxide (In:Zn = 1:1), from site to site", "method": "Plane-wave PAW DFT in our DFT code, at the one k-point (¼, ¼, ¼) and at the film's own fixed lattice. r²SCAN found the structures, with the middle of a smooth cutoff at 330 eV in the searches and then at 540 eV. HSE06, DD-PBE0 and HISS are single points at those structures, at 510 eV. DD-PBE0 has 1/ε∞ = 0.248 of exact exchange, by the film's calculated ε∞, and HISS is a double range-separated hybrid. An even number of electrons was relaxed without spin, and then tested for a lower magnetic state in r²SCAN, but in the hybrids only at saddles with a narrow gap. \"HSE06, relaxed\" is no single point, but has each structure converged again in HSE06. At each charge DFT relaxed starting structures about the site, and for a full shell that stayed there a learned potential proposed more. The lowest form at the site was taken, which needn't be the lowest in the cell. Where hops were searched, it then settled, step by step, into any lower minimum that it reaches with its electrons kept, either over less than 0.2 eV or, if that minimum is no hop away, by a way no higher than its lowest hop. Values are for the settled form unless they say otherwise. H was searched throughout one sphere, of radius 3.5 Å about an O, so its forms lie at different places. At +1 it's a hydroxyl. At −1 it was searched as H⁻ on metal, and separately as a hydroxyl beside two electrons that metals trap within 4.2 Å of the H, and a level takes the lower of those in each method unless it says otherwise. That second search mostly began by drawing two metals together as the O between them made way. It had no learned potential, hops or settling, so how fast its form arises is unknown, and charge 0 wasn't started from it. A hop moves an O or H by over 1.5 Å to another site, or changes what an H is bonded to. It keeps any trapped electrons at every minimum and saddle on its way, and in r²SCAN has a barrier back of at least 0.15 eV. Its barrier is r²SCAN's highest saddle over the start, with no zero-point energy or correction for images. Where it has several, those within 0.1 eV of that one were tested too, and some lower ones, as where its prefactor is large. Its rate adds the waiting time over any of them that lengthens the wait by a quarter or more in some method. An untested one may still be the slowest. A rate is along that one way, and counts no time in any minimum but the start. A hop's end may fall further. A single hop may be undone, so these aren't the activation energies of diffusion. Climbing-image nudged elastic bands (NEBs) ran towards the likeliest neighbouring minima. A saddle was sought at each hump, and any that converged was relaxed down both sides, until saddles, or NEBs with no hump, joined the two ends, or a few rounds had run. The lowest hops found are given, with each sort of end in turn. Rates are from harmonic transition-state theory with quantum modes and no thermal expansion, times Skodje and Truhlar's tunnelling factor for a parabolic barrier. A prefactor is one saddle's rate divided by exp(−barrier/kT), so it includes the zero-point energy, which the barrier leaves out. Every method's rate has r²SCAN's prefactor, in which any other mode within 15 cm⁻¹ of zero counts as 15. The modes are the whole cell's, at the lower cutoff. Structures and charges are r²SCAN's. In, Ga and Zn count as bonded to O within 2.65, 2.35 and 2.5 Å, and to H within 2.45, 2.2 and 2.25. A bond to O is broken or made if it passes that by 0.15 Å on both sides. Coordinates are in Å from the O, the vacant site, the H or the middle of two H.", "film's_making": "The film is modelled by 7 cubic, periodic and stoichiometric cells of 162 atoms, with no surface and no hydrogen of their own. A learned potential cooled each from a melt, at 10 K/ps from 1,900 to 700 K, at no pressure. 5 more of this film's cells were dropped for beginning to crystallise. r²SCAN relaxed the cells to zero pressure, though a cube keeps a shear stress of about 1 GPa, and aged them: it put a vacancy (neutral, and +2) or a proton at each O, or a hydride beside each metal atom, relaxed, undid that and relaxed again, and kept any form that was over 0.04 eV lower with no O–O or metal–metal bond. A wider search can still find lower ones. A sputtered or ALD film isn't made so, and its structure may differ.", "known_errors": "At 34 sites r²SCAN's search was repeated with twice the effort and another seed. Of their 50 lowest barriers, 37 stayed within 0.05 eV. The rest moved by a median of 24%, and three several-fold, mostly as the defect began in another form. At the full cutoff and with opposite finite differences, 12 hops' r²SCAN prefactors moved by 0.08 of a decade (root mean square; 20%), but the harmonic approximation itself wasn't tested. Converged again in cells eight times as large, in r²SCAN at the lower cutoff, 61 barriers moved by 0.10 eV (root mean square; 12% of their mean), and most where the defect rearranges the film widely. Nine more had saddles whose filled level lay over r²SCAN's conduction edge or within 0.3 eV of it, and at least four of those ionised. Even with their electrons kept at the defect, the nine fell by 25% on average (17% in HSE06 at those structures), and two by over 75%. At the same structures, 31 r²SCAN barriers differed in VASP by 0.05 eV (root mean square; 6%). Against the RPA at the same structures, 36 barriers of defects with H were on average 12% lower in r²SCAN, and 7 to 8% in HSE06 and DD-PBE0, while HISS's scattered by 12%. For 24 of bare vacancies, the root mean square difference was 5% in HSE06 and DD-PBE0, 10% in r²SCAN and 14% in HISS. ", "lab_check": "We found no measurement of single hops in a film, or of H⁻'s, so only H⁺'s long-range diffusion was tested. For H⁺ in crystalline In₂O₃, HSE06's diffusivity at 450 °C was 6 times the measured one, within our bar of 30 times, but its activation energy was 44% (0.21 eV) too high, which misses our bar of 25%. In amorphous InGaZnO₄, HSE06's diffusivity (a geometric mean of eight cells) was off from four measured ones by a factor of 12 (from the logarithms' root mean square), within the bar of 30, being about 12 times too low at 100 °C and 19 times too high at 400. Its activation energy was 54% (0.44 eV) over the slope through those four, which misses the bar of 25%, and the other methods' were 46 to 68% over. The search was widened after the first comparison, in which HSE06 had a factor of 14 and 61%. The four are from one study, by way of a later paper's figure, of films rich in H whose ratio we took to be 1:1:1, and don't lie on one line: deuterium's slope up to 200 °C is 0.89 eV, and H's from 300 °C is 1.29. In crystalline ZnO, where we set no bar as measured slopes disagree, HSE06's diffusivity at 300 °C was about 85 times two measured ones, which traps may lower. Models of films' anneals and transistors' drift that were built on like calculations have missed their tests against measurements.", "cell": {"atoms": "In36 Zn36 O90", "side_Å": 12.76, "film's_density_g/cm³": 6.32}, "site": "cell 4, site 109, an O that was chosen at random, apart from its cell's others", "charges": [{"charge": "+1", "start": {"hydrogen_is": "a hydroxyl", "hydrogen": [{"nearest_O_Å": 0.993, "next_O_Å": 1.68, "between_those_O_Å": 2.65, "nearest_O's_metals": "In at 2.15 Å (6 O), In at 2.18 Å (6 O), In at 2.54 Å (6 O)", "Bader_charge_e": 0.62}]}, "search": "16 relaxations at neighbouring places, 30 NEBs and 32 saddles", "hops": [{"hop": "the proton moves to another O", "saddles_on_the_way": 1, "H_moves_Å": [1.91], "film's_change": {"furthest_move": "Zn by 0.66 Å", "move_over_0.5_Å": "1 Zn and 1 In", "bonds_broken": "1 In–O and 1 Zn–O", "bonds_made": "1 In–O and 1 Zn–O"}, "saddle": {"its_unstable_mode_moves_most": "H", "hydrogen": [{"nearest_O_Å": 1.218, "next_O_Å": 1.27, "between_those_O_Å": 2.49, "nearest_O's_metals": "In at 2.11 Å (6 O), In at 2.30 Å (5 O), In at 2.31 Å (6 O)", "Bader_charge_e": 0.6}], "atoms_within_3.5_Å_of_the_moving_H_xyz": "H 0.00 0.00 0.00; O 0.42 -1.14 -0.14; O -0.36 1.22 0.05; In 1.48 -0.50 -1.85; In 0.07 0.94 2.27; O -0.80 -0.07 -2.34; In -1.55 -1.73 -1.17; O 2.03 0.91 1.37; O -0.98 -0.86 2.34; In -2.03 1.52 -1.31; O -2.87 -0.35 -0.31; In 1.33 2.59 -0.07; O 1.77 1.70 -2.02; In 3.15 -0.82 1.15", "imaginary_wavenumber_cm⁻¹": 1139}, "end": {"hydrogen_is": "a hydroxyl", "hydrogen": [{"nearest_O_Å": 0.976, "next_O_Å": 2.04, "between_those_O_Å": 3.0, "nearest_O's_metals": "In at 2.19 Å (6 O), In at 2.20 Å (6 O), In at 2.41 Å (6 O)", "Bader_charge_e": 0.58}]}, "end_over_the_start_eV": {"r²SCAN": 0.62, "HSE06": 0.55, "DD-PBE0": 0.56, "HISS": 0.51, "HSE06, relaxed": 0.54}, "barrier_eV": {"r²SCAN": 1.0, "HSE06": 1.05, "DD-PBE0": 1.05, "HISS": 1.15, "HSE06, relaxed": 1.03}, "barrier's_range_across_methods": {"eV": 0.15, "percent_of_their_mean": 14}, "zero-point_change_eV": -0.12, "rates": {"100 °C": {"prefactor_THz": 6600.0, "log10_of_the_rate_per_second": {"r²SCAN": 2.3, "HSE06": 1.7, "DD-PBE0": 1.6, "HISS": 0.3, "HSE06, relaxed": 1.9}, "range_in_decades": 2.0, "H's_rate_over_D's": 5.5}, "250 °C": {"prefactor_THz": 1600.0, "log10_of_the_rate_per_second": {"r²SCAN": 5.5, "HSE06": 5.1, "DD-PBE0": 5.1, "HISS": 4.1, "HSE06, relaxed": 5.3}, "range_in_decades": 1.4, "H's_rate_over_D's": 3.1}, "400 °C": {"prefactor_THz": 840.0, "log10_of_the_rate_per_second": {"r²SCAN": 7.4, "HSE06": 7.1, "DD-PBE0": 7.0, "HISS": 6.3, "HSE06, relaxed": 7.2}, "range_in_decades": 1.1, "H's_rate_over_D's": 2.4}}}, {"hop": "the proton moves to another O", "saddles_on_the_way": 1, "H_moves_Å": [2.22], "film's_change": {"furthest_move": "Zn by 1.06 Å", "move_over_0.5_Å": "2 Zn, 1 O and 1 In", "bonds_broken": "1 In–O and 3 Zn–O", "bonds_made": "1 In–O and 2 Zn–O"}, "saddle": {"its_unstable_mode_moves_most": "H", "hydrogen": [{"nearest_O_Å": 1.156, "next_O_Å": 1.28, "between_those_O_Å": 2.43, "nearest_O's_metals": "Zn at 2.03 Å (4 O), In at 2.10 Å (5 O), In at 2.26 Å (6 O)", "Bader_charge_e": 0.6}], "atoms_within_3.5_Å_of_the_moving_H_xyz": "H 0.00 0.00 0.00; O 1.11 -0.06 0.33; O -1.24 0.17 -0.27; Zn -1.55 0.12 1.70; In -0.82 2.19 -0.54; In 1.08 -2.15 0.48; Zn 1.32 1.48 1.62; O -0.57 1.90 1.70; In 1.93 0.25 -1.76; Zn -2.12 -1.59 -0.54; O -0.14 -0.24 -2.81; O 1.09 2.16 -1.55; O -0.53 -2.77 -0.65; O 1.96 -1.92 -1.53; O -2.60 -1.55 1.32; O 0.30 -2.26 2.53", "imaginary_wavenumber_cm⁻¹": 451}, "end": {"hydrogen_is": "a hydroxyl", "hydrogen": [{"nearest_O_Å": 0.981, "next_O_Å": 1.98, "between_those_O_Å": 2.96, "nearest_O's_metals": "Zn at 2.08 Å (4 O), In at 2.13 Å (5 O), In at 2.35 Å (6 O)", "Bader_charge_e": 0.57}]}, "end_over_the_start_eV": {"r²SCAN": 0.89, "HSE06": 0.86, "DD-PBE0": 0.86, "HISS": 0.81, "HSE06, relaxed": 0.86}, "barrier_eV": {"r²SCAN": 1.13, "HSE06": 1.11, "DD-PBE0": 1.12, "HISS": 1.09, "HSE06, relaxed": 1.09}, "barrier's_range_across_methods": {"eV": 0.04, "percent_of_their_mean": 4}, "zero-point_change_eV": -0.04, "rates": {"100 °C": {"prefactor_THz": 66.0, "log10_of_the_rate_per_second": {"r²SCAN": -1.4, "HSE06": -1.2, "DD-PBE0": -1.3, "HISS": -0.9, "HSE06, relaxed": -0.9}, "range_in_decades": 0.6, "H's_rate_over_D's": 2.7}, "250 °C": {"prefactor_THz": 38.0, "log10_of_the_rate_per_second": {"r²SCAN": 2.7, "HSE06": 2.9, "DD-PBE0": 2.8, "HISS": 3.1, "HSE06, relaxed": 3.1}, "range_in_decades": 0.4, "H's_rate_over_D's": 2.1}, "400 °C": {"prefactor_THz": 28.0, "log10_of_the_rate_per_second": {"r²SCAN": 5.0, "HSE06": 5.1, "DD-PBE0": 5.1, "HISS": 5.3, "HSE06, relaxed": 5.3}, "range_in_decades": 0.3, "H's_rate_over_D's": 1.8}}}, {"hop": "the proton moves to another O", "saddles_on_the_way": 1, "at_the_highest": "a rearrangement on the way", "H_moves_Å": [3.08], "film's_change": {"furthest_move": "In by 0.47 Å", "bonds_made": "1 In–O"}, "saddle": {"its_unstable_mode_moves_most": "H", "hydrogen": [{"nearest_O_Å": 0.976, "next_O_Å": 2.0, "between_those_O_Å": 2.69, "nearest_O's_metals": "In at 2.14 Å (5 O), In at 2.20 Å (6 O)", "Bader_charge_e": 0.55}], "atoms_within_3.5_Å_of_the_moving_H_xyz": "H 0.00 0.00 0.00; O -0.88 0.41 0.12; O 0.47 -1.34 -1.41; O 1.16 -1.00 1.38; In -1.26 -1.74 -0.11; In 1.51 1.09 1.31; In -0.42 1.60 -1.60; O 1.65 1.40 -0.90; Zn 2.24 -0.54 -1.41; O 0.27 2.77 1.38; O -1.31 -2.04 2.19; O -2.22 -1.40 -2.03", "imaginary_wavenumber_cm⁻¹": 93}, "end": {"hydrogen_is": "a hydroxyl", "hydrogen": [{"nearest_O_Å": 0.982, "next_O_Å": 1.77, "between_those_O_Å": 2.72, "nearest_O's_metals": "Zn at 2.04 Å (4 O), In at 2.08 Å (6 O), In at 2.62 Å (7 O)", "Bader_charge_e": 0.56}]}, "end_over_the_start_eV": {"r²SCAN": 0.81, "HSE06": 0.81, "DD-PBE0": 0.82, "HISS": 0.85, "HSE06, relaxed": 0.8}, "barrier_eV": {"r²SCAN": 1.23, "HSE06": 1.19, "DD-PBE0": 1.19, "HISS": 1.21, "HSE06, relaxed": 1.19}, "barrier's_range_across_methods": {"eV": 0.04, "percent_of_their_mean": 3}, "zero-point_change_eV": 0.03, "rates": {"100 °C": {"prefactor_THz": 0.81, "log10_of_the_rate_per_second": {"r²SCAN": -4.6, "HSE06": -4.1, "DD-PBE0": -4.2, "HISS": -4.5, "HSE06, relaxed": -4.1}, "range_in_decades": 0.5, "H's_rate_over_D's": 0.8}, "250 °C": {"prefactor_THz": 1.0, "log10_of_the_rate_per_second": {"r²SCAN": 0.2, "HSE06": 0.6, "DD-PBE0": 0.5, "HISS": 0.3, "HSE06, relaxed": 0.6}, "range_in_decades": 0.4, "H's_rate_over_D's": 0.9}, "400 °C": {"prefactor_THz": 1.2, "log10_of_the_rate_per_second": {"r²SCAN": 2.9, "HSE06": 3.2, "DD-PBE0": 3.2, "HISS": 3.0, "HSE06, relaxed": 3.2}, "range_in_decades": 0.3, "H's_rate_over_D's": 0.9}}}]}, {"charge": "−1", "start": {"hydrogen_is": "H on metal", "hydrogen": [{"nearest_O_Å": 2.432, "its_metals": "Zn at 1.65 Å (3 O), In at 1.94 Å (5 O)", "Bader_charge_e": -0.45}]}, "search": "22 relaxations at neighbouring places, 12 NEBs and 21 saddles", "ionising": "It can give electrons to the conduction band, as it becomes a hydroxyl. In r²SCAN the lowest such way found has its top 1.00 eV over the start. That is only an upper bound, and has no rate, since the band lies well over its true edge at this k-point. That way is lower than any hop that was found at this charge, so in r²SCAN it would probably ionise first.", "hops": [{"hop": "from H on metal to a hydroxyl", "saddles_on_the_way": 2, "H_moves_Å": [2.32], "film's_change": {"furthest_move": "O by 0.67 Å", "move_over_0.5_Å": "2 O", "bonds_broken": "3 In–O", "bonds_made": "1 Zn–O"}, "saddle": {"its_unstable_mode_moves_most": "H", "hydrogen": [{"nearest_O_Å": 1.533, "its_metals": "In at 1.78 Å (4 O), Zn at 2.21 Å (4 O)", "Bader_charge_e": -0.11}], "atoms_within_3.5_Å_of_the_moving_H_xyz": "H 0.00 0.00 0.00; O 1.22 0.89 -0.25; In -0.40 -1.72 -0.21; Zn 0.13 2.00 0.92; In 1.01 0.64 -2.43; Zn 2.48 0.44 1.14; O 0.70 0.92 2.52; Zn -2.65 0.34 0.79; O 0.65 -1.45 -2.31; O -1.79 2.13 0.78; Zn 0.42 -1.03 2.71; O -0.99 -2.09 1.92; O -0.16 2.36 -2.36; O -3.16 0.58 -1.20; O -1.80 -2.52 -1.50; O 2.41 -1.17 2.17; In -2.12 2.36 -1.46", "imaginary_wavenumber_cm⁻¹": 911}, "end": {"hydrogen_is": "a hydroxyl", "hydrogen": [{"nearest_O_Å": 0.981, "next_O_Å": 2.68, "between_those_O_Å": 2.75, "nearest_O's_metals": "Zn at 2.01 Å (4 O), Zn at 2.07 Å (4 O), In at 2.41 Å (5 O)", "Bader_charge_e": 0.44}], "trapped_electrons": {"of_the_highest_filled_level": "In with 4 O has 15% (and gains 0.59 e)"}}, "end_over_the_start_eV": {"r²SCAN": 0.34, "HSE06": 0.38, "DD-PBE0": 0.43, "HISS": 0.75, "HSE06, relaxed": 0.33}, "barrier_eV": {"r²SCAN": 1.13, "HSE06": 1.13, "DD-PBE0": 1.14, "HISS": 1.25, "HSE06, relaxed": 1.15}, "barrier's_range_across_methods": {"eV": 0.13, "percent_of_their_mean": 11}, "zero-point_change_eV": -0.07, "rates": {"100 °C": {"prefactor_THz": 220.0, "log10_of_the_rate_per_second": {"HSE06": -0.9, "DD-PBE0": -1.0, "HISS": -2.6, "HSE06, relaxed": -1.2}, "range_in_decades": 1.7, "H's_rate_over_D's": 2.7}, "250 °C": {"prefactor_THz": 110.0, "log10_of_the_rate_per_second": {"HSE06": 3.2, "DD-PBE0": 3.1, "HISS": 2.0, "HSE06, relaxed": 3.0}, "range_in_decades": 1.2, "H's_rate_over_D's": 1.9}, "400 °C": {"prefactor_THz": 88.0, "log10_of_the_rate_per_second": {"HSE06": 5.5, "DD-PBE0": 5.4, "HISS": 4.6, "HSE06, relaxed": 5.4}, "range_in_decades": 0.9, "H's_rate_over_D's": 1.7}}, "notes": ["At the saddle, in r²SCAN, the highest filled level lies over the conduction edge or within 0.3 eV of it, so in a larger cell the band may take its electrons.", "At the end, in r²SCAN, HSE06, HISS and relaxed HSE06, the highest filled level lies over the conduction edge or within 0.3 eV of it, so in a larger cell the band may take its electrons."]}, {"hop": "H moves among the metals", "saddles_on_the_way": 2, "H_moves_Å": [3.67], "film's_change": {"furthest_move": "O by 1.30 Å", "move_over_0.5_Å": "3 O and 2 Zn", "bonds_broken": "1 In–O and 2 Zn–O", "bonds_made": "3 Zn–O"}, "saddle": {"its_unstable_mode_moves_most": "H", "hydrogen": [{"nearest_O_Å": 2.28, "its_metals": "Zn at 1.80 Å (4 O), Zn at 1.82 Å (4 O), Zn at 2.13 Å (4 O)", "Bader_charge_e": -0.41}], "atoms_within_3.5_Å_of_the_moving_H_xyz": "H 0.00 0.00 0.00; Zn -1.57 0.26 -0.85; Zn 1.24 -1.03 0.85; Zn 0.98 1.65 -0.91; O -0.05 -2.28 -0.03; O 1.96 1.03 0.77; O -2.10 0.02 1.18; O 1.16 0.18 -2.19; O -0.91 2.17 -0.97; Zn -1.73 -1.90 1.02; In 0.68 -1.81 -2.04; O -2.65 -1.42 -1.15; In 1.10 1.96 2.43", "imaginary_wavenumber_cm⁻¹": 101}, "end": {"hydrogen_is": "H on metal", "hydrogen": [{"nearest_O_Å": 2.49, "its_metals": "Zn at 1.63 Å (3 O), In at 1.88 Å (5 O)", "Bader_charge_e": -0.4}]}, "end_over_the_start_eV": {"r²SCAN": 0.27, "HSE06": 0.19, "DD-PBE0": 0.2, "HISS": 0.1, "HSE06, relaxed": 0.2}, "barrier_eV": {"r²SCAN": 1.2, "HSE06": 1.22, "DD-PBE0": 1.23, "HISS": 1.29, "HSE06, relaxed": 1.24}, "barrier's_range_across_methods": {"eV": 0.09, "percent_of_their_mean": 7}, "zero-point_change_eV": -0.04, "rates": {"100 °C": {"prefactor_THz": 13.0, "log10_of_the_rate_per_second": {"HSE06": -3.4, "DD-PBE0": -3.5, "HISS": -4.4, "HSE06, relaxed": -3.6}, "range_in_decades": 1.0, "H's_rate_over_D's": 1.4}, "250 °C": {"prefactor_THz": 10.0, "log10_of_the_rate_per_second": {"HSE06": 1.3, "DD-PBE0": 1.2, "HISS": 0.6, "HSE06, relaxed": 1.1}, "range_in_decades": 0.7, "H's_rate_over_D's": 1.2}, "400 °C": {"prefactor_THz": 9.4, "log10_of_the_rate_per_second": {"HSE06": 3.8, "DD-PBE0": 3.8, "HISS": 3.3, "HSE06, relaxed": 3.7}, "range_in_decades": 0.6, "H's_rate_over_D's": 1.2}}, "notes": ["At the saddle, in r²SCAN, the highest filled level lies over the conduction edge or within 0.3 eV of it, so in a larger cell the band may take its electrons."]}]}], "note_on_the_runs": "A run of rough relaxations has up to four, with the time of all and the steps of the longest.", "run_times": ["rough r²SCAN relaxations of a search, in our DFT code, 10 runs (163 atoms): 90 to 416 s each on 8 vCPUs (AMD EPYC).", "rough r²SCAN bands, with their saddles and descents, in our DFT code, 42 runs (163 atoms): 150 to 2,067 s each on 8 vCPUs (AMD EPYC).", "r²SCAN saddle search and single point, in our DFT code, 6 runs (163 atoms): 248 to 393 s each on 8 vCPUs (AMD EPYC).", "single points in HSE06, DD-PBE0, HISS, with the search for lower states, in our DFT code, 10 runs (163 atoms): 38 to 110 s each on one H200.", "HSE06 saddle search and single point, in our DFT code, 5 runs (163 atoms): 30 to 60 s each on one H200.", "r²SCAN relaxation and single point, in our DFT code, 5 runs (163 atoms): 199 to 405 s each on 8 vCPUs (AMD EPYC).", "HSE06 relaxation and single point, in our DFT code, 5 runs (163 atoms): 19 to 26 s each on one H200.", "the whole cell's rough r²SCAN force constants, by finite differences, in our DFT code, 7 runs (163 atoms): 161 to 212 s each on one H200."]}